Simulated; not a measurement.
{"what": "The passage of one Sr atom through monolayer 1T-TiS₂ with two S vacancies, one in each face and as close as they can be.", "series": ["Metals through monolayer 1T-TiS₂ with two S vacancies, one in each face and as close as they can be (the metal changes)", "Sr through openings in monolayer 1T-TiS₂ (the opening changes)", "Sr through sheets with two chalcogen vacancies, one in each face and as close as they can be (the sheet changes)"], "method": "Plane-wave PAW DFT in our DFT code, with a smooth cutoff about 360 eV, Gaussian smearing of 0.05 eV, a dipole correction and a search for lower electronic states at each minimum and top. Structures, and every value that names no other method, are from r²SCAN+rVV10 on a shifted 2×2 k-mesh, at its own lattice constant. The values of HSE06+rVV10, rev-vdW-DF2, RPBE are single points at those structures, and not their own minima or saddles. HSE06's rVV10 has our DFT code's own fitted damping. RPBE has no dispersion. Each value under energies includes the change that r²SCAN+rVV10 gave on a shifted 4×4 k-mesh. The periodic cell is neutral, with one guest, and the sheet free-standing, with no substrate, metal film or field. Energies are static, with no zero-point or thermal terms, and with collinear spin and no spin–orbit coupling.", "search": "The learned potential PET-MAD-S 1.6 proposed the structures: it dropped the atom on up to ten spots of each face (or of one, where they're alike) and put it at 16 random places in the sheet, all within 3.2 Å of the defect's middle, and relaxed 6 ways through, of which 1 had its minima relaxed in DFT. The minima and tops given here were then relaxed in r²SCAN+rVV10, with every atom free and the cell fixed, the tops by a climbing elastic band. The atom was also dropped into the widest channel in r²SCAN+rVV10 itself. The path is the lowest over all those hops, which may be joined through copies by symmetry. Hops that looked far lower than the highest weren't climbed. No path was tried on which the atom stays behind in place of one of the sheet's, so a lower route may exist.", "lab_check": "The barriers are unchecked, as we found no measured one for a metal's passage through a known opening. Against related measurements, mostly on supported sheets or bulk crystals, r²SCAN+rVV10 missed two of our marks. Taking a top under the free atom's energy plus 0.3 eV as passable, it gave 4 of 5 reported outcomes (3 of them inferred with DFT's help), but not the only one that was blocked, Au at bilayer silica. For K on graphene it gave a binding 46% (0.46 eV) stronger, and a height just over 7% lower, than those on graphite, against marks of 25% and 7%. It met our marks on 6 bond lengths in graphene's holes (1.2% off on average; 4 are EXAFS fits of N-doped carbon powders) and on adatoms' sites and magnetism (5 of 6 right, but not Co's site).", "known_errors": "The search can miss a lower path or minimum. A second one, with other random starts and twice the effort, moved 5 of 58 random cases' barriers by over 0.1 eV: one down by 0.4 eV (53%), and four up by 8 to 14%. Another learned potential led DFT to a barrier over 0.1 eV lower in 2 of 27 (by 4 to 5%), and to such a deeper minimum in 1 of 28 (by 7% of its binding). Cells about twice as large moved 10 barriers by 0.05 eV on average (1.5% of their mean, but 45% of the smallest), and their binding energies by up to 7%, though the cases that depend most on the k-mesh weren't among them. In 4 cases VASP, on the same structures, differed by up to 0.02 eV in the barrier (at most 8%) and up to 0.13 eV in the binding energy (29% of that one).", "definitions": "A minimum counts if the guest has pulled none of the sheet's atoms from its place and lies within 4.0 Å of the defect's axis, or else only where no other was found. A landing is the lowest such one that an atom dropped from that side relaxed into, which can lie within the sheet, or at which the proposed paths stopped at over 1.9 Å from the middle on that side, if the way from there has the same top. A barrier is the path's top over that landing, so it leaves out the energy to get away again afterwards. The binding energy is the free atom's and the empty sheet's, less that of the deepest minimum that counts, which needn't lie on the path. A height is over the sheet's middle plane, as that lies about the atom. The solid metal is fcc Sr.", "empty_sheet": {"cell": "Ti16S30", "unstrained_lattice_constant_A": 3.411, "faces_are_alike": true, "widest_straight_channel_radius_to_the_nuclei_A": 2.22, "cell_moment_muB": {"r²SCAN+rVV10": 4.0, "HSE06+rVV10": 4.0, "rev-vdW-DF2": 3.29, "RPBE": 3.78}, "work_function_of_the_upper_face_eV": 5.61, "about": "This is the lowest form that was found from starts near the plain cut. One whose atoms have hopped to other sites could be lower.", "largest_move_as_the_opening_relaxed_A": 0.51}, "free_atom_moment_muB": {"r²SCAN+rVV10": 0.0, "HSE06+rVV10": 0.0, "rev-vdW-DF2": 0.0, "RPBE": 0.0}, "outcome": "In its deepest minimum the guest has opened a bond of the sheet, and pushed one S 1.8 Å from its site. That minimum still counts, as each atom keeps at least half of its bonds.", "energies": {"barrier_from_above_eV": {"r²SCAN+rVV10": 1.95, "HSE06+rVV10": 1.78, "rev-vdW-DF2": 1.75, "RPBE": 1.93}, "top_over_the_free_atom_eV": {"r²SCAN+rVV10": -2.97, "HSE06+rVV10": -2.93, "rev-vdW-DF2": -2.59, "RPBE": -1.93}, "top_over_the_solid_metal_eV": {"r²SCAN+rVV10": -0.99}, "deepest_minimum_over_an_adatom_on_the_perfect_sheet_eV": {"HSE06+rVV10": -0.29, "rev-vdW-DF2": 0.17, "RPBE": 0.18}, "top_over_an_adatom_on_the_perfect_sheet_eV": {"r²SCAN+rVV10": 2.02, "HSE06+rVV10": 1.49, "rev-vdW-DF2": 1.92, "RPBE": 2.1}}, "rates": {"about": "log₁₀ of the passages a second of an atom at the upper landing, by Arrhenius's law with an assumed, and not calculated, attempt frequency of 10¹³ per second. It leaves out getting away on the far side, and the atom's leaving by easier ways.", "at_100_C": {"r²SCAN+rVV10": -13.3, "HSE06+rVV10": -11.0, "rev-vdW-DF2": -10.6, "RPBE": -13.1, "spread_in_decades": 2.7}, "at_400_C": {"r²SCAN+rVV10": -1.6, "HSE06+rVV10": -0.3, "rev-vdW-DF2": -0.1, "RPBE": -1.4, "spread_in_decades": 1.5}}, "landing_from_above": {"height_A": 2.39, "nearest_neighbours_A": {"S": [2.91, 2.99, 3.02], "Ti": [3.42, 3.45]}, "guest_hirshfeld_moment_muB": 0.01, "guest_bader_charge_e": 1.61, "sheet_bonds_opened": ["S–Ti from 2.51 to 4.12 Å"], "sheet_bonds_made": ["S–Ti from 4.40 to 2.51 Å"], "largest_move_of_a_sheet_atom_A": 1.81, "cell_moment_muB": {"r²SCAN+rVV10": 3.98, "HSE06+rVV10": 4.0, "rev-vdW-DF2": 1.04, "RPBE": 1.06}, "work_function_of_the_upper_face_eV": 5.45}, "top_of_the_path": {"height_A": -0.13, "nearest_neighbours_A": {"S": [2.82, 2.82, 3.09, 3.09, 3.13], "Ti": [3.2, 3.32, 3.44, 3.58]}, "guest_hirshfeld_moment_muB": 0.02, "guest_bader_charge_e": 1.5, "sheet_bonds_opened": ["S–Ti from 2.30 to 4.83 Å", "S–Ti from 2.44 to 3.11 Å"], "sheet_bonds_made": ["S–Ti from 3.79 to 2.22 Å"], "largest_move_of_a_sheet_atom_A": 2.18, "cell_moment_muB": {"r²SCAN+rVV10": 4.0, "HSE06+rVV10": 6.0, "rev-vdW-DF2": 3.52, "RPBE": 3.96}, "about_the_moments": "On so coarse a k-mesh a hybrid can give a sheet with little or no gap a false moment.", "work_function_of_the_upper_face_eV": 5.46, "energy_of_bending_the_sheet_alone_eV": 2.66}, "path": {"about": "From above to below, in r²SCAN+rVV10, without the finer mesh. Energies count from the landing from above, and the images' include the smearing's entropy.", "steps": [{"minimum_eV": 0.0, "height_A": 2.39, "nearest_neighbours_A": {"S": [2.91, 2.99, 3.02], "Ti": [3.42, 3.45]}}, {"hop": "a copy of another by symmetry", "top_eV": 1.63, "images_height_A": [2.39, 2.31, 2.22, 2.21, 2.12, 2.05, 2.06, 2.37, 2.02], "images_eV": [0.0, 0.21, 0.82, 1.09, 1.41, 1.64, 1.63, 1.6, 1.53], "images_cell_moment_muB": [4.0, 4.0, 4.0, 4.0, 4.0, 4.0, 4.0, 4.0, 2.0]}, {"minimum_eV": 1.53, "height_A": 2.02, "nearest_neighbours_A": {"S": [2.83, 2.92, 2.93, 3.18], "Ti": [3.38, 3.42]}}, {"hop": "a copy of another by symmetry", "top_eV": 1.65, "images_height_A": [2.02, 2.8, 2.27, 2.11, 1.79], "images_eV": [1.53, 1.51, 1.61, 1.65, 1.56], "images_cell_moment_muB": [2.0, 2.0, 2.0, 4.0, 4.0]}, {"minimum_eV": 1.56, "height_A": 1.79, "nearest_neighbours_A": {"S": [2.96, 3.04, 3.08, 3.15], "Ti": [3.26, 3.45, 3.67]}}, {"hop": "a copy of another by symmetry", "top_eV": 1.96, "images_height_A": [1.79, 2.32, 2.75, 2.18, 1.27, -0.13, -1.68, -2.18, -2.24], "images_eV": [1.56, 1.61, 1.52, 1.61, 1.77, 1.96, 1.57, 1.4, 0.77], "images_cell_moment_muB": [4.0, 4.0, 4.0, 4.0, 4.0, 4.0, 6.0, 4.0, 2.0], "its_dips_relaxed": [{"minimum_eV": 1.5, "height_A": 2.85, "nearest_neighbours_A": {"S": [2.83, 2.95, 2.98, 3.06], "Ti": [3.59]}}]}, {"minimum_eV": 0.77, "height_A": -2.24, "nearest_neighbours_A": {"S": [2.96, 2.96, 3.17], "Ti": [3.26, 3.42]}}, {"hop": "climbed", "top_eV": "at one of its ends", "images_height_A": [-2.24, -2.11, -1.92, -2.09, -2.39], "images_eV": [0.78, 0.74, 0.34, 0.06, 0.0], "images_cell_moment_muB": [1.9, 1.0, 1.0, 1.0, 4.0]}, {"minimum_eV": 0.0, "height_A": -2.39, "nearest_neighbours_A": {"S": [2.91, 2.99, 3.02], "Ti": [3.42, 3.45]}}], "crosses_this_far_from_the_axis_A": 0.8}, "structures": {"about": "Cartesian positions in Å, from r²SCAN+rVV10, of the guest and of 24 of the sheet's atoms about its way.", "cell": [[13.645, 0.0, 0.0], [-6.822, 11.817, 0.0], [0.0, 0.0, 17.0]], "empty": ["Ti -1.10 1.92 0.00", "Ti -2.64 4.57 0.00", "S -0.89 3.58 1.48", "S -2.65 2.56 -1.48", "Ti 1.10 -1.92 0.00", "S 2.65 -2.56 1.48", "S 0.89 -3.58 -1.48", "Ti 2.85 1.65 -0.14", "S 4.23 0.52 1.38", "S 2.38 -0.47 -1.25", "Ti 0.89 4.48 -0.01", "S 2.57 3.41 1.38", "S 0.79 2.30 -1.25", "S -0.85 5.42 -1.43", "Ti 4.32 -1.47 -0.01", "S 4.38 2.52 -1.50", "S -4.38 -2.52 1.50", "Ti -4.32 1.47 0.01", "S -2.38 0.47 1.25", "S -4.23 -0.52 -1.38", "Ti -0.89 -4.48 0.01", "Ti -2.85 -1.65 0.14", "S -0.79 -2.30 1.25", "S -2.57 -3.41 -1.38"], "landing_from_above": ["Sr 0.93 1.12 2.33", "Ti -0.92 1.85 -0.50", "Ti -2.59 4.49 -0.07", "S -0.73 3.39 1.20", "S -2.69 2.57 -1.66", "Ti 0.89 -2.06 0.34", "S 2.66 -2.51 1.62", "S 0.89 -3.53 -1.31", "Ti 2.69 1.86 -0.51", "S 3.94 0.53 1.10", "S 0.89 0.12 -0.40", "Ti 0.90 4.60 -0.28", "S 2.51 3.39 1.20", "S 0.89 2.71 -1.85", "S -0.92 5.52 -1.53", "Ti 4.57 -1.64 0.24", "S 4.47 2.56 -1.67", "S -4.32 -2.55 1.59", "Ti -4.28 1.46 -0.03", "S -2.16 0.52 1.10", "S -4.17 -0.56 -1.34", "Ti -0.90 -4.60 0.11", "Ti -2.78 -1.65 0.23", "S -0.89 -2.51 1.63", "S -2.47 -3.38 -1.29"], "top_of_the_path": ["Sr -0.37 0.76 -0.10", "Ti -2.49 2.45 1.60", "Ti -2.30 4.72 -0.14", "S -0.56 3.59 1.47", "S -2.59 2.38 -0.75", "Ti 1.26 -2.13 -0.15", "S 2.74 -2.62 1.43", "S 0.97 -3.74 -1.65", "Ti 2.91 1.75 -0.47", "S 4.11 0.55 1.19", "S 2.20 -0.43 -1.33", "Ti 1.02 4.43 -0.24", "S 2.64 3.38 1.19", "S 1.05 2.60 -1.69", "S -0.74 5.46 -1.61", "Ti 4.37 -1.52 -0.07", "S 4.53 2.59 -1.70", "S -4.47 -2.64 1.55", "Ti -4.56 1.28 0.21", "S -2.78 0.24 1.83", "S -4.15 -0.52 -1.26", "Ti -0.82 -4.51 -0.10", "Ti -2.92 -1.72 0.30", "S -0.67 -2.08 1.08", "S -2.53 -3.31 -1.37"]}, "run_times": ["relaxation with r²SCAN+rVV10 in our DFT code (3 atoms): 6 s on 8 vCPUs (AMD EPYC).", "starting structures, relaxed by the learned potential PET-MAD-S 1.6 (46 atoms): 52 s on 4 vCPUs (AMD EPYC).", "r²SCAN+rVV10 relaxations in our DFT code, with searches for lower electronic states, 26 runs (46 to 47 atoms): 158 to 1,287 s each on 16 vCPUs (AMD EPYC, AMD EPYC 9755, Intel Xeon).", "a search for resting places and paths, by the learned potential PET-MAD-S 1.6 (47 atoms): 935 s on 8 vCPUs (AMD EPYC).", "r²SCAN+rVV10 climbing elastic band in our DFT code, with a search for lower electronic states at its top, 4 runs (47 atoms): 1,407 to 3,209 s each on 16 vCPUs (AMD EPYC 9755, Intel Xeon).", "single points in our DFT code, with searches for lower electronic states, by r²SCAN+rVV10, rev-vdW-DF2, RPBE, 4 runs (1 to 47 atoms): 43 to 1,245 s each on 16 vCPUs (AMD EPYC, AMD EPYC 9755, Intel Xeon).", "HSE06+rVV10 single point in our DFT code, started from r²SCAN+rVV10's, with searches for lower electronic states, 3 runs (1 to 47 atoms): 19 to 54 s each on one H100.", "single points in our DFT code, with searches for lower electronic states, by r²SCAN+rVV10 (46 atoms): 201 s on 16 vCPUs (Intel Xeon 6975P-C).", "HSE06+rVV10 single point in our DFT code, started from r²SCAN+rVV10's, with searches for lower electronic states (46 atoms): 56 s on one H200.", "r²SCAN+rVV10 relaxation of the solid metal in our DFT code (1 atoms): 51 s on 8 vCPUs (AMD EPYC)."]}